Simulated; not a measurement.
{"subject": "Diffusion of Cl in place of Ru, with one Ru vacancy, along the coincidence interface of RuAl(110) with Ta-terminated WC-type TaN(0001)", "series": ["Vacancies, alone or with a guest, diffusing along the coincidence interface of RuAl(110) with Ta-terminated WC-type TaN(0001), in which the moving element changes", "Diffusion of Cl in place of Ru, with one Ru vacancy, along interfaces of RuAl (CsCl type), in which the liner or cap changes"], "method": "Plane-wave PAW r²SCAN, at a cutoff of 510 eV, with no spin–orbit coupling, zero-point energy, tunnelling or entropy. The periodic cell has 284 sites and one defect, 10.3 Å from its images. Its size is fixed, as are the atoms at its second interface, 13.0 Å away through the RuAl and 11.0 Å on the other side. The perfect crystal's cell has 128 sites, and meshes that are about as dense. The perfect crystal's lowest form was also relaxed in r²SCAN in a cell of 432 sites. That changes its lowest energy by -0.16 eV in r²SCAN, and the segregation energies count from there. PBEsol and RPBE take r²SCAN's change. The perfect crystal's barriers are still the smaller cell's. A learned potential proposed the defect's forms and the hops between them, some of several atoms at once, from 4.5 Å into the RuAl, where heights are negative, to 1.0 Å beyond the interface. The guest wasn't tried on the sites of the TaN or inside that, where it may lie lower. An optimiser of ours then relaxed on r²SCAN's forces the forms that might be lowest, and the forms and saddles of the lowest routes, aiming at 0.03 eV/Å, on 3 k-points and with a Gaussian smearing of 0.25 eV. Those runs had no spin. It passed by those of the host's hops that the potential, corrected by the case's DFT results, put about 0.3 eV or more under their route's top. Hops in which atoms pass from site to site in a ring round the cell, or that take an antisite about half its width from the rest of the defect, were left out. Each relaxed hop was traced from end to end, in steps that move no atom by more than about 1 Å, so a short one may have no points but its ends and its top. No frequencies were calculated. Each energy is a single point on 18 k-points, with a search for lower electronic states, extrapolated from a smearing of 0.15 eV. There the program solves a few k-points and interpolates to the rest, and the search's trials take a coarser mesh. The other methods are such single points on r²SCAN's deciding structures, on 18 k-points, scaled to their own volume of RuAl: PBEsol (480 eV, lengths × 0.9975) and RPBE (480 eV, lengths × 1.0131). Lengths, charges and moments are r²SCAN's. A route is a chain of hops that carries Cl on without end, at least partly along the named direction, and its migration barrier is its highest point over that defect's lowest form. A guest and its vacancy or extra atom travel together, within about half the cell's width, so routes on which they part are left out. Of the host's atoms only Ru was sent from site to site, so forms and routes with antisites weren't sought, though any that turned up count. They could raise or lower the barrier. Each migration barrier counts from the lowest state in its own cell, so where the interface binds the mover it can have a higher one than the crystal and still carry more.", "known_errors": "In random cases without a gap, a second search, twice as hard and on another potential, changed the easiest direction's value by 0.03 eV on average (2% of the mean value), and by over 0.1 eV in 4 of 32, and the other direction's by 0.02 eV on average (1% of the mean value), and by over 0.1 eV in 3 of 32. In tests, mostly of metals' grain boundaries, a new search in a cell of about twice the area changed the easiest direction's value by 0.15 eV on average (8% of the mean value), and by over 0.1 eV in 7 of 12, and the other direction's by 0.13 eV on average (6% of the mean value), and by over 0.1 eV in 3 of 11. One ordered boundary or interface at 0 K isn't a real one, which is more disordered and has many routes. ", "lab_check": "This sort missed its lab check, of activation energies along wires' interfaces. Differences between liners or caps were off by 0.39 eV, or 128% of their measured size. Real liners and caps are often amorphous, and ours are crystals.", "clean_interface": {"method": "r²SCAN", "surface_cells_of_wire_and_partner": [6, 10], "angle_between_their_shortest_lattice_vectors_deg": 24.7, "wire_strain_percent": 0, "partner_principal_strains_percent": [1.6, -0.5], "wire_thickness_A": 13.0, "partner_thickness_A": 11.1, "wire_atoms_in_a_full_layer": 24, "wire_atoms_added_at_the_interface": 0, "wires_outer_layers": [{"atoms": 24, "spacing_from_the_partners_first_layer_A": 2.37}], "pairs_across_the_interface": {"Al-N": {"shortest_A": 3.94}, "Al-Ta": {"shortest_A": 2.65, "within_3.49_A": {"pairs_per_nm2": 17.2, "mean_A": 2.93}}, "Ru-N": {"shortest_A": 3.7}, "Ru-Ta": {"shortest_A": 2.45, "within_3.79_A": {"pairs_per_nm2": 31.8, "mean_A": 3.04}}}, "work_of_separation_J_m2": 5.07, "work_of_parting_one_layer_within_the_wire_J_m2": 4.23, "found_by": "learned potentials' searches over translations and the number of the wire's formula units, with the lowest forms relaxed in r²SCAN. The orientation and termination were chosen, and the interface was kept sharp."}, "in_the_perfect_crystal": [{"defect": "Cl in place of Ru, with one Ru vacancy", "searched": {"PET-MAD": {"starts": 20, "forms": 4, "paths": 20}, "r²SCAN": {"forms": 3, "paths": 3, "further_tops_looked_at": 4}}, "forms": [{"form": "A", "Cl": {"neighbours_A": {"Al": [2.37, 2.54, 2.73, 2.73, 2.88, 2.89, 3.05], "Ru": [2.57, 2.59]}, "next_atom_beyond_those_A": 3.19, "Voronoi_volume_A3": 15.6, "from_the_nearest_Ru_site_A": 0.54, "Bader_charge_e": -0.94, "moment_muB": 0.02}, "emptiest_Ru_site_before_it_was_emptied": {"neighbours_A": {"Al": [2.58, 2.58, 2.58, 2.58, 2.58, 2.58, 2.58, 2.58], "Ru": [2.98, 2.98, 2.98, 2.98, 2.98, 2.98]}, "next_atom_beyond_those_A": 4.22, "Voronoi_volume_A3": 13.3}, "nearest_atom_to_that_site_now_A": 2.58, "Cl_to_that_A": 2.86, "over_the_lowest_form_eV": {"r²SCAN": 0.0}}, {"form": "B", "Cl": {"neighbours_A": {"Al": [2.41, 2.47, 2.78, 2.79, 2.83, 2.83], "Ru": [2.56, 2.57, 2.98]}, "next_atom_beyond_those_A": 3.1, "Voronoi_volume_A3": 15.0, "from_the_nearest_Ru_site_A": 0.54, "Bader_charge_e": -0.9}, "emptiest_Ru_site_before_it_was_emptied": {"neighbours_A": {"Al": [2.58, 2.58, 2.58, 2.58, 2.58, 2.58, 2.58, 2.58], "Ru": [2.98, 2.98, 2.98, 2.98, 2.98, 2.98]}, "next_atom_beyond_those_A": 4.22, "Voronoi_volume_A3": 13.3}, "nearest_atom_to_that_site_now_A": 2.5, "Cl_to_that_A": 4.76, "over_the_lowest_form_eV": {"r²SCAN": 0.45}}], "main_hops": [{"hop": 1, "between_forms": ["A", "A"], "atoms_that_move_A": [["Cl", 2.74]], "Cl_at_the_top": {"neighbours_A": {"Al": [2.38, 2.38, 2.38, 2.38]}, "next_atom_beyond_those_A": 3.34, "Voronoi_volume_A3": 18.3, "Bader_charge_e": -1.06}, "top_over_its_two_ends_eV": {"r²SCAN": [0.54, 0.54]}, "top_over_the_lowest_form_eV": {"r²SCAN": 0.54}}, {"hop": 2, "between_forms": ["B", "A"], "atoms_that_move_A": [["Ru", 2.97], ["Cl", 0.98]], "Cl_at_the_top": {"neighbours_A": {"Al": [2.38, 2.51, 2.73, 2.79, 2.84, 2.85], "Ru": [2.51, 2.64, 2.84]}, "next_atom_beyond_those_A": 3.09, "Voronoi_volume_A3": 15.1, "Bader_charge_e": -0.91}, "top_over_its_two_ends_eV": {"r²SCAN": [1.84, 2.29]}, "top_over_the_lowest_form_eV": {"r²SCAN": 2.29}}], "lowest_route_in_any_direction": {"hops_in_a_repeat": 7, "repeat_A": 2.98, "highest_hop": 2, "migration_barrier_eV": {"r²SCAN": 2.29, "PBEsol": 2.36, "RPBE": 2.15}}}], "at_the_interface": [{"defect": "Cl in place of Ru, with one Ru vacancy", "searched": {"PET-MAD": {"starts": 208, "forms": 198, "paths": 521}, "r²SCAN": {"forms": 14, "paths": 9, "further_tops_looked_at": 7}}, "forms": [{"form": "A", "Cl": {"height_A": -0.46, "neighbours_A": {"Ta": [2.41, 2.42, 2.47], "Al": [2.41]}, "next_atom_beyond_those_A": 2.77, "Voronoi_volume_A3": 18.0, "from_the_nearest_Ru_site_A": 1.16, "Bader_charge_e": -1.01}, "emptiest_Ru_site_before_it_was_emptied": {"height_A": -1.02, "neighbours_A": {"Al": [2.57, 2.59, 2.68, 2.69, 2.69, 2.81], "Ta": [2.61, 2.7], "Ru": [2.83, 2.87, 3.12, 3.22]}, "next_atom_beyond_those_A": 3.23, "Voronoi_volume_A3": 14.7}, "nearest_atom_to_that_site_now_A": 2.02, "Cl_to_that_A": 2.02, "over_the_lowest_form_eV": {"r²SCAN": 0.0}}, {"form": "B", "Cl": {"height_A": -0.59, "neighbours_A": {"Al": [2.46, 2.5], "Ta": [2.49, 2.49, 2.52]}, "next_atom_beyond_those_A": 2.95, "Voronoi_volume_A3": 17.2, "from_the_nearest_Ru_site_A": 0.97, "Bader_charge_e": -1.14}, "emptiest_Ru_site_before_it_was_emptied": {"height_A": -1.08, "neighbours_A": {"Ta": [2.47, 3.04], "Al": [2.56, 2.57, 2.62, 2.62, 2.67, 2.8], "Ru": [2.83, 2.98, 3.14]}, "next_atom_beyond_those_A": 3.33, "Voronoi_volume_A3": 14.8}, "nearest_atom_to_that_site_now_A": 2.37, "Cl_to_that_A": 2.49, "over_the_lowest_form_eV": {"r²SCAN": 0.99}}, {"form": "C", "Cl": {"height_A": -0.52, "neighbours_A": {"Ta": [2.4, 2.43, 2.65], "Al": [2.52, 2.67], "Ru": [2.79]}, "next_atom_beyond_those_A": 3.04, "Voronoi_volume_A3": 16.1, "from_the_nearest_Ru_site_A": 0.67, "Bader_charge_e": -0.99}, "emptiest_Ru_site_before_it_was_emptied": {"height_A": -3.29, "neighbours_A": {"Al": [2.52, 2.56, 2.58, 2.59, 2.6, 2.61, 2.61, 2.62], "Ru": [2.96, 2.96, 2.98, 2.99, 3.04, 3.11]}, "next_atom_beyond_those_A": 4.18, "Voronoi_volume_A3": 13.4}, "nearest_atom_to_that_site_now_A": 2.56, "Cl_to_that_A": 3.49, "over_the_lowest_form_eV": {"r²SCAN": 1.1}}, {"form": "D", "Cl": {"height_A": -0.46, "neighbours_A": {"Ta": [2.4, 2.41, 2.55], "Al": [2.54, 2.62], "Ru": [2.74]}, "next_atom_beyond_those_A": 3.07, "Voronoi_volume_A3": 15.8, "from_the_nearest_Ru_site_A": 0.77, "Bader_charge_e": -0.99}, "emptiest_Ru_site_before_it_was_emptied": {"height_A": -3.27, "neighbours_A": {"Al": [2.52, 2.57, 2.57, 2.59, 2.59, 2.59, 2.62, 2.64], "Ru": [2.96, 2.98, 2.98, 3.01, 3.04, 3.12]}, "next_atom_beyond_those_A": 4.17, "Voronoi_volume_A3": 13.4}, "nearest_atom_to_that_site_now_A": 2.38, "Cl_to_that_A": 5.05, "over_the_lowest_form_eV": {"r²SCAN": 1.5}}], "main_hops": [{"hop": 1, "between_forms": ["B", "D"], "atoms_that_move_A": [["Ru", 2.97], ["Cl", 1.47]], "Cl_at_the_top": {"height_A": -0.52, "neighbours_A": {"Ta": [2.41, 2.43, 2.55], "Al": [2.46, 2.62]}, "next_atom_beyond_those_A": 3.06, "Voronoi_volume_A3": 16.1}, "top_over_its_two_ends_eV": {"r²SCAN": [2.64, 2.14]}, "top_over_the_lowest_form_eV": {"r²SCAN": 3.63}}, {"hop": 2, "between_forms": ["one that isn't listed", "one that isn't listed"], "atoms_that_move_A": [["Ru", 3.16], ["Cl", 0.91]], "Cl_at_the_top": {"height_A": -0.5, "neighbours_A": {"Ru": [2.35], "Ta": [2.37, 2.5, 2.53], "Al": [2.37]}, "next_atom_beyond_those_A": 2.91, "Voronoi_volume_A3": 15.3}, "top_over_the_lowest_form_eV": {"r²SCAN": 3.88}}, {"hop": 3, "between_forms": ["C", "D"], "atoms_that_move_A": [["Ru", 3.03]], "Ru_at_the_top": {"height_A": -3.39, "neighbours_A": {"Al": [2.34, 2.35, 2.36, 2.36]}, "next_atom_beyond_those_A": 3.16, "Voronoi_volume_A3": 17.8}, "top_over_its_two_ends_eV": {"r²SCAN": [2.82, 2.43]}, "top_over_the_lowest_form_eV": {"r²SCAN": 3.93}}], "lowest_route_along_[001]": {"hops_in_a_repeat": 10, "repeat_A": {"[001]": 2.98, "[1-10]": 4.22}, "highest_hop": 3, "migration_barrier_eV": {"r²SCAN": 3.93, "PBEsol": 3.91, "RPBE": 3.6}}, "lowest_route_along_[1-10]": {"hops_in_a_repeat": 10, "repeat_A": {"[001]": 2.98, "[1-10]": 4.22}, "highest_hop": 3, "migration_barrier_eV": {"r²SCAN": 3.93, "PBEsol": 3.91, "RPBE": 3.6}}}], "result": {"in the perfect crystal": {"migration_barrier_eV": {"r²SCAN": 2.29, "PBEsol": 2.36, "RPBE": 2.15}}, "along [001]": {"migration_barrier_eV": {"r²SCAN": 3.93, "PBEsol": 3.91, "RPBE": 3.6}}, "along [1-10]": {"migration_barrier_eV": {"r²SCAN": 3.93, "PBEsol": 3.91, "RPBE": 3.6}}, "segregation_energy_eV_negative_if_bound": {"r²SCAN": -1.18, "PBEsol": -1.3, "RPBE": -1.07}, "easiest_top_over_the_lowest_state_in_the_perfect_crystal_eV": {"r²SCAN": 2.74, "PBEsol": 2.61, "RPBE": 2.53}, "easiest_direction_less_the_perfect_crystal_eV": {"r²SCAN": 1.64, "PBEsol": 1.55, "RPBE": 1.45}, "agreement": "The methods agree on the sign. In r²SCAN, PBEsol and RPBE the migration barrier is higher along the interface. They span 0.19 eV, or 12% of the largest.", "with_the_segregation_energy_counted": {"about": "That difference plus the segregation energy is the change in the activation energy of the flux that this defect carries, while it's dilute and in equilibrium with the perfect crystal. A strongly bound one soon fills its sites, and then gains less. Another defect may carry more.", "easiest_direction_less_the_perfect_crystal_eV": {"r²SCAN": 0.45, "PBEsol": 0.25, "RPBE": 0.38}, "agreement": "The methods agree on the sign. In r²SCAN, PBEsol and RPBE that flux has a higher activation energy along the interface. They span 0.20 eV, or 44% of the largest."}, "log10_rates": {"about": "The common logarithm of (kT/h) exp(−E/kT), per second, with that migration barrier as E. The prefactor is assumed, and entropies and correlation are left out, so it may be off by a few powers of ten. It's for a defect that is already there.", "at_100_C": {"easiest direction": {"r²SCAN": -40.2, "PBEsol": -39.9, "RPBE": -35.7, "spread": 4.5}, "perfect crystal": {"r²SCAN": -18.0, "PBEsol": -19.0, "RPBE": -16.1, "spread": 2.9}}, "at_400_C": {"easiest direction": {"r²SCAN": -16.3, "PBEsol": -16.1, "RPBE": -13.8, "spread": 2.5}, "perfect crystal": {"r²SCAN": -4.0, "PBEsol": -4.5, "RPBE": -2.9, "spread": 1.6}}}}, "structures": {"of": "Cl in place of Ru, with one Ru vacancy, at the interface, relaxed in r²SCAN", "cell_A": [[5.9655, 8.4365, 0.0], [-11.931, 8.4365, 0.0], [0.6049, -0.4314, 24.0188]], "interface_at_z_A": 12.01, "symbols": "Al Al Al Al Al Al N N N N N N N N N N Ta Ta Ta Ta Ta Ta Ta Ta Ta Ta Al Al Al Al Al Al N N N N N N N N N N Ta Ta Ta Ta Ta Ta Ta Ta Ta Ta Ru Ru Ru Ru Ru Ru Ru Ru Ru Ru Ru Ru Al Al Al Al Al Al Al Al Al Al Al Al Al Al Al Al Al Al Al Al Al Al Al Al Al Al Al Al Al Al Ta Ta Ta Ta Ta Ta Ta Ta Ta Ta N N N N N N N N N N Ta Ta Ta Ta Ta Ta Ta Ta Ta Ta N N N N N N N N N N Ta Ta Ta Ta Ta Ta Ta Ta Ta Ta Al Al Al Al Al Al Al Al Al Al Al Al Al Al Al Al Al Al Al Al Al Al Al Al Al Al Al Al Al Al Ta Ta Ta Ta Ta Ta Ta Ta Ta Ta N N N N N N N N N N Ta Ta Ta Ta Ta Ta Ta Ta Ta Ta N N N N N N N N N N Ta Ta Ta Ta Ta Ta Ta Ta Ta Ta Ru Ru Ru Ru Ru Ru Ru Ru Ru Ru Ru Ru Ru Ru Ru Ru Ru Ru Ru Ru Ru Ru Ru Ru Ru Ru Ru Ru Ru Ru Ru Ru Ru Ru Ru Ru Ru Ru Ru Ru Ru Ru Ru Ru Ru Ru Ru Ru Ru Ru Ru Ru Ru Ru Ru Ru Ru Ru Cl", "lowest_form_A": [[-7.83, 10.12, 0.5], [-4.74, 5.96, 0.29], [-7.87, 5.76, 0.23], [-1.65, 6.1, 0.28], [1.2, 1.73, 0.28], [-1.74, 1.77, 0.51], [2.99, 4.18, 20.41], [0.58, 5.85, 20.42], [-1.83, 7.57, 20.38], [-7.12, 5.09, 20.33], [-9.5, 6.76, 20.38], [0.29, 2.91, 20.41], [-2.12, 4.57, 20.39], [-4.45, 6.33, 20.36], [-6.8, 8.03, 20.37], [-9.22, 9.69, 20.4], [2.0, 2.8, 21.87], [-0.46, 4.38, 21.86], [-2.8, 6.12, 21.86], [-5.07, 7.92, 21.83], [-7.5, 9.58, 21.88], [-0.7, 1.5, 21.91], [-3.19, 3.16, 21.86], [-5.48, 4.96, 21.84], [-7.74, 6.66, 21.81], [-10.17, 8.26, 21.85], [-4.85, 14.34, 0.5], [-1.76, 10.18, 0.29], [-4.89, 9.98, 0.23], [1.33, 10.32, 0.28], [4.18, 5.95, 0.28], [1.24, 5.99, 0.51], [5.98, 8.4, 20.41], [3.56, 10.07, 20.42], [1.15, 11.79, 20.38], [-4.14, 9.3, 20.33], [-6.51, 10.98, 20.38], [3.27, 7.13, 20.41], [0.86, 8.79, 20.39], [-1.47, 10.55, 20.36], [-3.82, 12.25, 20.37], [-6.24, 13.91, 20.4], [4.99, 7.02, 21.87], [2.52, 8.59, 21.86], [0.18, 10.34, 21.86], [-2.09, 12.14, 21.83], [-4.52, 13.8, 21.88], [2.28, 5.71, 21.91], [-0.21, 7.38, 21.86], [-2.5, 9.18, 21.84], [-4.76, 10.88, 21.81], [-7.19, 12.48, 21.85], [-9.37, 7.98, 0.03], [-2.6, 7.62, 24.01], [-6.54, 7.94, 0.08], [-3.02, 3.96, 0.14], [2.67, 3.87, 0.05], [-0.2, 3.88, 0.05], [-6.39, 12.2, 0.03], [0.38, 11.84, 24.01], [-3.55, 12.16, 0.08], [-0.04, 8.18, 0.14], [5.66, 8.09, 0.05], [2.78, 8.1, 0.05], [-10.74, 8.03, 2.33], [-4.76, 8.04, 2.26], [-7.8, 8.05, 2.36], [-4.72, 3.9, 2.28], [1.23, 3.89, 2.36], [-1.7, 3.88, 2.38], [1.22, 1.77, 4.54], [-7.72, 5.97, 4.44], [-7.73, 10.18, 4.46], [-4.73, 5.98, 4.42], [-1.74, 1.78, 4.51], [-1.74, 6.0, 4.48], [1.23, 3.89, 6.57], [-7.72, 8.09, 6.47], [-10.67, 8.11, 6.56], [-4.72, 8.1, 6.49], [-1.74, 3.89, 6.59], [-4.72, 3.88, 6.51], [-1.72, 1.82, 8.76], [-7.68, 10.26, 8.68], [1.31, 1.8, 8.67], [-7.66, 5.98, 8.67], [-1.75, 5.97, 8.72], [-4.73, 6.02, 8.56], [-1.76, 3.96, 10.74], [-10.64, 8.16, 10.53], [1.39, 4.02, 10.77], [-7.65, 8.06, 10.74], [-4.78, 3.56, 10.76], [-4.78, 8.31, 10.42], [1.91, 2.68, 13.21], [-0.45, 4.41, 13.2], [-2.71, 6.16, 13.22], [-5.18, 7.91, 13.18], [-7.56, 9.53, 13.18], [-0.8, 1.46, 13.21], [-3.09, 3.21, 13.23], [-5.49, 4.88, 13.28], [-7.88, 6.54, 13.19], [-10.27, 8.25, 13.16], [2.95, 4.16, 14.65], [0.54, 5.86, 14.67], [-4.77, 3.37, 14.7], [-7.17, 5.03, 14.69], [-6.57, 10.93, 14.64], [0.24, 2.87, 14.68], [-2.09, 4.61, 14.68], [-4.46, 6.31, 14.65], [-6.86, 8.0, 14.65], [-9.27, 9.66, 14.65], [1.97, 2.77, 16.09], [-0.42, 4.45, 16.1], [-2.79, 6.16, 16.08], [-5.17, 7.86, 16.06], [-7.56, 9.54, 16.07], [-0.72, 1.49, 16.1], [-3.09, 3.2, 16.11], [-5.47, 4.91, 16.1], [-7.85, 6.59, 16.07], [-10.26, 8.26, 16.07], [2.97, 4.18, 17.53], [0.58, 5.86, 17.54], [-1.8, 7.56, 17.52], [-7.16, 5.05, 17.51], [-6.56, 10.95, 17.51], [0.28, 2.9, 17.54], [-2.1, 4.6, 17.54], [-4.47, 6.32, 17.52], [-6.85, 8.01, 17.51], [-9.25, 9.67, 17.52], [1.99, 2.78, 18.98], [-0.41, 4.46, 18.98], [-2.79, 6.16, 18.96], [-5.15, 7.88, 18.94], [-7.54, 9.56, 18.97], [-0.71, 1.5, 19.0], [-3.1, 3.19, 18.98], [-5.46, 4.91, 18.96], [-7.84, 6.61, 18.94], [-10.24, 8.28, 18.97], [-7.75, 12.25, 2.34], [-1.78, 12.26, 2.27], [-4.82, 12.27, 2.37], [-1.74, 8.12, 2.28], [4.21, 8.11, 2.36], [1.29, 8.1, 2.38], [4.2, 5.99, 4.54], [-4.74, 10.18, 4.44], [-4.74, 14.4, 4.46], [-1.75, 10.2, 4.42], [1.24, 6.0, 4.5], [1.23, 10.22, 4.5], [4.22, 8.11, 6.57], [-4.7, 12.32, 6.53], [-7.7, 12.34, 6.56], [-1.74, 12.32, 6.53], [1.24, 8.12, 6.6], [-1.72, 8.1, 6.52], [1.26, 6.04, 8.76], [-4.68, 14.47, 8.68], [4.3, 6.02, 8.67], [-4.7, 10.26, 8.63], [1.24, 10.15, 8.72], [-1.79, 10.23, 8.63], [1.25, 8.14, 10.74], [-7.66, 12.37, 10.53], [4.39, 8.24, 10.78], [-4.67, 12.31, 10.76], [-1.8, 7.92, 10.73], [-1.64, 12.48, 10.6], [4.89, 6.9, 13.22], [2.56, 8.62, 13.21], [0.27, 10.4, 13.19], [-2.21, 12.08, 13.18], [-4.59, 13.75, 13.2], [2.16, 5.68, 13.2], [-0.13, 7.46, 13.2], [-2.41, 9.16, 13.2], [-4.83, 10.82, 13.18], [-7.28, 12.46, 13.16], [5.94, 8.38, 14.66], [3.53, 10.07, 14.69], [-1.79, 7.56, 14.68], [-4.16, 9.27, 14.64], [-3.58, 15.15, 14.64], [3.23, 7.09, 14.68], [0.9, 8.82, 14.69], [-1.46, 10.52, 14.65], [-3.89, 12.22, 14.66], [-6.29, 13.88, 14.66], [4.95, 6.99, 16.09], [2.57, 8.67, 16.1], [0.2, 10.38, 16.09], [-2.19, 12.08, 16.07], [-4.58, 13.76, 16.08], [2.26, 5.71, 16.1], [-0.11, 7.41, 16.09], [-2.48, 9.12, 16.07], [-4.88, 10.81, 16.07], [-7.28, 12.48, 16.07], [5.96, 8.4, 17.54], [3.57, 10.08, 17.54], [1.19, 11.78, 17.53], [-4.17, 9.27, 17.5], [-3.58, 15.17, 17.52], [3.26, 7.12, 17.54], [0.88, 8.82, 17.54], [-1.49, 10.53, 17.51], [-3.87, 12.22, 17.51], [-6.27, 13.89, 17.53], [4.97, 7.0, 18.98], [2.57, 8.67, 18.98], [0.2, 10.37, 18.97], [-2.17, 12.09, 18.95], [-4.56, 13.78, 18.97], [2.28, 5.72, 19.0], [-0.11, 7.41, 18.98], [-2.48, 9.13, 18.95], [-4.86, 10.83, 18.94], [-7.25, 12.5, 18.97], [-9.29, 10.18, 2.39], [-6.27, 5.95, 2.28], [-6.25, 10.14, 2.33], [-3.23, 5.99, 2.31], [-0.23, 1.76, 2.41], [-0.27, 6.01, 2.38], [2.72, 3.87, 4.46], [-6.22, 8.07, 4.4], [-9.24, 8.08, 4.43], [-3.24, 8.09, 4.39], [-0.25, 3.89, 4.47], [-3.23, 3.88, 4.44], [-0.26, 1.78, 6.62], [-6.22, 10.22, 6.55], [-9.18, 10.22, 6.58], [-6.22, 5.98, 6.53], [-0.24, 6.0, 6.61], [-3.22, 5.99, 6.56], [-0.23, 3.91, 8.73], [-9.11, 8.1, 8.65], [2.74, 3.92, 8.67], [-6.25, 8.12, 8.58], [-3.28, 3.88, 8.72], [-3.21, 8.1, 8.62], [-0.12, 5.99, 11.02], [-9.09, 10.23, 11.0], [-0.02, 1.92, 10.93], [-6.24, 10.26, 10.97], [-6.31, 14.4, 2.4], [-3.28, 10.17, 2.28], [-3.27, 14.35, 2.33], [-0.24, 10.21, 2.31], [2.76, 5.98, 2.41], [2.71, 10.22, 2.38], [5.71, 8.09, 4.46], [-3.24, 12.29, 4.42], [-6.24, 12.3, 4.45], [-0.26, 12.31, 4.4], [2.73, 8.11, 4.48], [-0.25, 8.11, 4.44], [2.72, 6.01, 6.62], [-3.23, 14.42, 6.56], [-6.19, 14.44, 6.58], [-3.23, 10.22, 6.53], [2.74, 10.22, 6.61], [-0.26, 10.21, 6.57], [2.78, 8.12, 8.73], [-6.15, 12.34, 8.65], [5.73, 8.14, 8.67], [-3.21, 12.36, 8.69], [-0.27, 8.1, 8.72], [-0.18, 12.29, 8.66], [2.84, 10.2, 11.05], [-6.1, 14.45, 11.0], [2.99, 6.12, 10.93], [-3.22, 14.48, 10.99], [-0.55, 10.14, 10.89], [-3.31, 10.14, 10.97], [-4.47, 6.2, 11.55]], "top_of_the_easiest_route_A": [[-7.83, 10.12, 0.5], [-4.74, 5.96, 0.29], [-7.87, 5.76, 0.23], [-1.65, 6.1, 0.28], [1.2, 1.73, 0.28], [-1.74, 1.77, 0.51], [2.99, 4.18, 20.41], [0.58, 5.85, 20.42], [-1.83, 7.57, 20.38], [-7.12, 5.09, 20.33], [-9.5, 6.76, 20.38], [0.29, 2.91, 20.41], [-2.12, 4.57, 20.39], [-4.45, 6.33, 20.36], [-6.8, 8.03, 20.37], [-9.22, 9.69, 20.4], [2.0, 2.8, 21.87], [-0.46, 4.38, 21.86], [-2.8, 6.12, 21.86], [-5.07, 7.92, 21.83], [-7.5, 9.58, 21.88], [-0.7, 1.5, 21.91], [-3.19, 3.16, 21.86], [-5.48, 4.96, 21.84], [-7.74, 6.66, 21.81], [-10.17, 8.26, 21.85], [-4.85, 14.34, 0.5], [-1.76, 10.18, 0.29], [-4.89, 9.98, 0.23], [1.33, 10.32, 0.28], [4.18, 5.95, 0.28], [1.24, 5.99, 0.51], [5.98, 8.4, 20.41], [3.56, 10.07, 20.42], [1.15, 11.79, 20.38], [-4.14, 9.3, 20.33], [-6.51, 10.98, 20.38], [3.27, 7.13, 20.41], [0.86, 8.79, 20.39], [-1.47, 10.55, 20.36], [-3.82, 12.25, 20.37], [-6.24, 13.91, 20.4], [4.99, 7.02, 21.87], [2.52, 8.59, 21.86], [0.18, 10.34, 21.86], [-2.09, 12.14, 21.83], [-4.52, 13.8, 21.88], [2.28, 5.71, 21.91], [-0.21, 7.38, 21.86], [-2.5, 9.18, 21.84], [-4.76, 10.88, 21.81], [-7.19, 12.48, 21.85], [-9.37, 7.98, 0.03], [-2.6, 7.62, 24.01], [-6.54, 7.94, 0.08], [-3.02, 3.96, 0.14], [2.67, 3.87, 0.05], [-0.2, 3.88, 0.05], [-6.39, 12.2, 0.03], [0.38, 11.84, 24.01], [-3.55, 12.16, 0.08], [-0.04, 8.18, 0.14], [5.66, 8.09, 0.05], [2.78, 8.1, 0.05], [-10.76, 8.02, 2.34], [-4.78, 8.03, 2.27], [-7.82, 8.03, 2.36], [-4.76, 3.88, 2.25], [1.23, 3.88, 2.32], [-1.72, 3.87, 2.36], [1.19, 1.74, 4.54], [-7.75, 5.94, 4.45], [-7.76, 10.16, 4.47], [-4.77, 5.96, 4.44], [-1.77, 1.75, 4.48], [-1.8, 5.97, 4.47], [1.16, 3.86, 6.55], [-7.77, 8.06, 6.49], [-10.73, 8.09, 6.56], [-4.77, 8.03, 6.52], [-1.8, 3.86, 6.26], [-4.77, 3.84, 6.51], [-1.8, 1.5, 8.72], [-7.74, 10.2, 8.68], [1.23, 1.73, 8.65], [-7.77, 5.93, 8.67], [-1.8, 6.18, 8.74], [-4.85, 5.96, 8.62], [-1.86, 4.01, 10.96], [-10.71, 8.13, 10.55], [1.5, 3.84, 10.76], [-7.72, 8.04, 10.74], [-4.86, 3.67, 10.8], [-4.88, 8.05, 10.51], [1.96, 2.69, 13.22], [-0.42, 4.39, 13.28], [-2.72, 6.21, 13.2], [-5.12, 7.9, 13.14], [-7.54, 9.56, 13.18], [-0.77, 1.47, 13.18], [-3.11, 3.25, 13.24], [-5.38, 4.96, 13.23], [-7.79, 6.58, 13.19], [-10.24, 8.24, 13.16], [2.98, 4.17, 14.67], [0.58, 5.87, 14.7], [-4.75, 3.38, 14.72], [-7.11, 5.08, 14.66], [-6.55, 10.94, 14.64], [0.26, 2.88, 14.68], [-2.07, 4.62, 14.7], [-4.42, 6.33, 14.65], [-6.83, 8.01, 14.64], [-9.25, 9.67, 14.66], [1.98, 2.78, 16.1], [-0.4, 4.46, 16.12], [-2.76, 6.18, 16.1], [-5.14, 7.88, 16.06], [-7.54, 9.55, 16.07], [-0.7, 1.5, 16.1], [-3.07, 3.21, 16.11], [-5.44, 4.92, 16.09], [-7.83, 6.61, 16.07], [-10.24, 8.27, 16.07], [2.99, 4.18, 17.54], [0.6, 5.87, 17.55], [-1.78, 7.58, 17.53], [-7.14, 5.06, 17.51], [-6.55, 10.96, 17.52], [0.3, 2.91, 17.55], [-2.08, 4.61, 17.54], [-4.46, 6.33, 17.52], [-6.84, 8.02, 17.51], [-9.23, 9.68, 17.52], [1.99, 2.78, 18.98], [-0.4, 4.46, 18.99], [-2.78, 6.16, 18.97], [-5.14, 7.88, 18.94], [-7.53, 9.56, 18.97], [-0.7, 1.5, 19.0], [-3.09, 3.19, 18.98], [-5.45, 4.92, 18.96], [-7.83, 6.62, 18.94], [-10.23, 8.28, 18.97], [-7.77, 12.24, 2.33], [-1.8, 12.24, 2.26], [-4.83, 12.25, 2.36], [-1.76, 8.1, 2.3], [4.19, 8.1, 2.36], [1.26, 8.08, 2.4], [4.18, 5.97, 4.53], [-4.77, 10.15, 4.44], [-4.77, 14.38, 4.46], [-1.79, 10.16, 4.44], [1.21, 5.99, 4.51], [1.18, 10.17, 4.5], [4.17, 8.07, 6.58], [-4.77, 12.27, 6.49], [-7.74, 12.29, 6.54], [-1.79, 12.27, 6.52], [1.2, 8.07, 6.58], [-1.79, 8.07, 6.55], [1.21, 5.98, 8.62], [-4.74, 14.41, 8.69], [4.24, 5.96, 8.64], [-4.8, 10.16, 8.67], [1.26, 10.21, 8.72], [-1.87, 10.17, 8.64], [1.25, 8.32, 10.74], [-7.69, 12.29, 10.53], [4.32, 8.2, 10.78], [-4.76, 12.29, 10.74], [-1.97, 7.94, 10.77], [-1.86, 12.25, 10.52], [4.93, 6.92, 13.22], [2.6, 8.66, 13.19], [0.3, 10.45, 13.2], [-2.14, 12.12, 13.15], [-4.56, 13.78, 13.18], [2.25, 5.69, 13.25], [-0.11, 7.52, 13.26], [-2.38, 9.18, 13.22], [-4.8, 10.81, 13.18], [-7.25, 12.48, 13.16], [5.96, 8.39, 14.66], [3.55, 10.09, 14.68], [-1.77, 7.6, 14.7], [-4.13, 9.3, 14.65], [-3.56, 15.16, 14.65], [3.26, 7.1, 14.68], [0.91, 8.84, 14.68], [-1.44, 10.55, 14.65], [-3.85, 12.23, 14.64], [-6.26, 13.89, 14.66], [4.97, 6.99, 16.1], [2.59, 8.68, 16.1], [0.22, 10.4, 16.1], [-2.16, 12.1, 16.06], [-4.56, 13.76, 16.08], [2.28, 5.72, 16.11], [-0.09, 7.43, 16.11], [-2.46, 9.14, 16.09], [-4.85, 10.82, 16.07], [-7.25, 12.48, 16.07], [5.97, 8.4, 17.54], [3.58, 10.08, 17.54], [1.2, 11.79, 17.54], [-4.16, 9.28, 17.5], [-3.57, 15.17, 17.52], [3.28, 7.13, 17.54], [0.9, 8.83, 17.54], [-1.47, 10.54, 17.52], [-3.85, 12.24, 17.51], [-6.25, 13.9, 17.53], [4.98, 7.0, 18.98], [2.58, 8.68, 18.98], [0.2, 10.38, 18.97], [-2.16, 12.1, 18.94], [-4.55, 13.78, 18.97], [2.28, 5.72, 19.0], [-0.11, 7.41, 18.98], [-2.47, 9.14, 18.95], [-4.85, 10.83, 18.94], [-7.24, 12.5, 18.97], [-9.31, 10.16, 2.39], [-6.29, 5.94, 2.28], [-6.27, 10.12, 2.34], [-3.25, 5.98, 2.31], [-0.24, 1.74, 2.4], [-0.29, 6.0, 2.38], [2.69, 3.85, 4.45], [-6.26, 8.04, 4.41], [-9.26, 8.05, 4.44], [-3.28, 8.05, 4.42], [-0.24, 3.87, 4.4], [-3.32, 3.85, 4.37], [-0.34, 1.79, 6.64], [-6.26, 10.16, 6.56], [-9.24, 10.21, 6.6], [-6.27, 5.93, 6.56], [-0.33, 5.94, 6.64], [-3.25, 5.91, 6.62], [-9.2, 8.06, 8.64], [2.65, 3.88, 8.67], [-6.33, 8.07, 8.62], [-1.71, 3.83, 8.62], [-3.32, 8.07, 8.67], [-9.16, 10.13, 10.98], [-0.15, 2.04, 10.84], [-6.28, 10.22, 10.98], [-3.58, 5.87, 10.87], [-6.39, 5.86, 10.99], [-6.32, 14.38, 2.39], [-3.3, 10.15, 2.28], [-3.28, 14.34, 2.34], [-0.27, 10.19, 2.32], [2.74, 5.97, 2.41], [2.69, 10.21, 2.37], [5.68, 8.07, 4.47], [-3.27, 12.26, 4.4], [-6.28, 12.27, 4.43], [-0.3, 12.28, 4.39], [2.7, 8.1, 4.48], [-0.3, 8.07, 4.46], [2.69, 5.95, 6.59], [-3.28, 14.38, 6.56], [-6.23, 14.4, 6.58], [-3.3, 10.16, 6.55], [2.71, 10.22, 6.63], [-0.29, 10.18, 6.6], [2.66, 8.02, 8.76], [-6.22, 12.28, 8.63], [5.7, 8.06, 8.68], [-3.34, 12.28, 8.63], [-0.28, 8.13, 8.75], [-0.27, 12.25, 8.69], [2.84, 10.24, 10.98], [-6.16, 14.43, 10.99], [2.98, 6.04, 10.92], [-3.29, 14.42, 10.99], [-0.58, 10.08, 10.92], [-3.41, 10.1, 10.99], [0.28, 5.92, 11.52]]}, "run_times": ["search for forms and paths on the learned potential PET-MAD (283 atoms): 9,572 s on 16 vCPUs (AMD EPYC).", "r²SCAN relaxations of forms, paths and saddles in the DFT code, 13 runs (283 atoms): 22 to 183 s each on one H100.", "force constants on the learned potential PET-MAD, from which DFT's optimiser starts, 10 runs (283 atoms): 97 to 498 s each on 8 vCPUs (AMD EPYC, Intel Xeon).", "search for forms and paths on the learned potential PET-MAD, 12 runs (127 to 283 atoms): 3 to 1,216 s each on 8 vCPUs (AMD EPYC, Intel Xeon).", "r²SCAN single point, with a search for lower electronic states, in the DFT code, 15 runs (127 to 432 atoms): 38 to 194 s each on one H100.", "PBEsol stresses of the perfect crystal, for its lattice, in the DFT code (2 atoms): 5 s on 16 vCPUs (AMD EPYC).", "PBEsol single point, with a search for lower electronic states, in the DFT code, 5 runs (127 to 283 atoms): 22 to 55 s each on one H100.", "RPBE stresses of the perfect crystal, for its lattice, in the DFT code (2 atoms): 5 s on 16 vCPUs (AMD EPYC).", "RPBE single point, with a search for lower electronic states, in the DFT code, 6 runs (127 to 284 atoms): 23 to 69 s each on one H100.", "PBEsol single point, with a search for lower electronic states, in the DFT code, 2 runs (128 to 284 atoms): 22 to 133 s each on one H200.", "r²SCAN relaxations of forms, paths and saddles in the DFT code, 7 runs (127 atoms): 468 to 1,180 s each on 8 vCPUs (AMD EPYC, AMD EPYC 9755).", "r²SCAN single point, with a search for lower electronic states, in the DFT code (128 atoms): 307 s on 16 vCPUs (AMD EPYC).", "RPBE single point, with a search for lower electronic states, in the DFT code (128 atoms): 21 s on one H200.", "r²SCAN relaxation (127 atoms): 116 s on 8 vCPUs (Intel Xeon).", "r²SCAN single point, with a search for lower electronic states, in the DFT code (128 atoms): 28 s on one H200.", "r²SCAN relaxation (431 atoms): 17 s on one H100."]}